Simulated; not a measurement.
{"formula": "Ca2Sn2S5", "space_group": "Cmc2_1", "property": "surface energy and band edges", "of": {"face": "(1 0 0)", "termination": "Ca2Sn2S5, with Ca2Sn2S5 at 1.93 Å beneath it as cut"}, "method": {"name": "r²SCAN+rVV10 on a slab, with HSE06 for the band edges that are marked so", "program": "dft", "known_error": "In our tests on ten faces, ionisation energies were on average 0.4 eV off in HSE06 and 0.8 in r²SCAN, and up to 1.1 and 1.7 too low (MgO), and seven faces' affinities 0.3 and 0.4 eV off on average, and up to 0.9 and 1.2; the surface energy is untested."}, "notes": ["The band edges are the crystal's own, and leave out the face's states in the gap.", "The cut breaks 8.5 Ca–S (2.82 to 2.94 Å) and 3.4 Sn–S (2.47 to 2.69 Å) bonds per nm², for the two new faces together.", "The slab is bare and stoichiometric. A learned potential (PET-OMat) chose its cut and starting positions, from which r²SCAN+rVV10 relaxed it, with its middle held. A reconstruction may have been missed.", "The values leave out spin–orbit coupling.", "The remaining notes are on the crystal's structure and ground state.", "The gap in r²SCAN+rVV10 is typically 20 to 30% too narrow, by our tests."], "caution": "Some of these results are doubtful; see the notes after them.", "values": {"surface_energy_J_per_m2": 0.75, "ionisation_energy_eV": 5.39, "electron_affinity_eV": 4.04, "ionisation_energy_hse06_eV": 5.61, "electron_affinity_hse06_eV": 3.78, "gap_at_face_eV": 0.86, "filled_surface_states_above_valence_top_eV": 0.26, "empty_surface_states_below_conduction_bottom_eV": 0.22, "tensile_surface_stress_averaged_over_directions_N_per_m": 0.5, "outer_atoms_move_out_from_slab_middle_A": {"Ca": -0.4, "Sn": {"least": -0.32, "greatest": 0.13}, "S": {"least": -0.15, "greatest": 0.34}}}, "structure": {"cell": {"a": 3.849, "b": 19.276, "c": 12.199}, "sites": [["Ca", "4a", 0, 0.1315, 0], ["Ca", "4a", 0, 0.1472, 0.3305], ["Sn", "4a", 0, 0.2021, 0.6144], ["Sn", "4a", 0, 0.4741, 0.2545], ["S", "4a", 0, 0.0064, 0.6316], ["S", "4a", 0, 0.2749, 0.9646], ["S", "4a", 0, 0.3326, 0.6599], ["S", "4a", 0, 0.3604, 0.3294], ["S", "4a", 0, 0.4493, 0.9035]], "relaxed_in": "r²SCAN+rVV10", "starting_structure": "a calculated one from the Open Quantum Materials Database", "slab": {"atoms": 162, "thickness_A": 17.3, "surface_cell": {"a": 12.2, "b": 19.28, "gamma": 90.0}}}, "ground_state": {"method": "r²SCAN+rVV10", "program": "dft", "energy_above_hull_meV_per_atom": 108, "magnetic_order": "none"}, "notes_on_the_results": {"notes": ["Relaxing forms new Sn–S bonds of 2.65 Å in place of severed ones.", "It moves S atoms by up to 1.0 Å, so the values are of a face that has rearranged, and may no longer end as it was cut.", "The surface stress isn't converged with thickness: a thinner slab gives 0.7 N/m."]}, "run_times": {"this_property": ["The learned potential PET-OMat, first guess at the structure, which DFT may not use (18 atoms): 9 s on 4 vCPUs (AMD EPYC).", "The learned potential PET-OMat, screening and relaxations of candidate slabs, 5 runs (at most 128 atoms): from 43 s (1 face) to 5.4 min (14 faces) on 16 vCPUs, summing to 15 min.", "r²SCAN+rVV10 relaxation in a fixed cell, 7 runs (cell with vacuum): from 23 s (36 atoms, 10 k-points, 6 steps) to 3.6 min (54 atoms, 20 k-points, 6 steps) on 16 vCPUs, summing to 12 min.", "r²SCAN+rVV10 single point, 24 runs: from 9 s (18 atoms, 52 k-points) to 12 min (108 atoms, 32 k-points, cell with vacuum) on 16 vCPUs, summing to 48 min.", "r²SCAN+rVV10 single point, 4 runs (18 atoms): from 30 s (36 k-points) to 36 s (30 k-points) on 4 vCPUs (Intel Xeon), summing to 2.1 min.", "r²SCAN+rVV10 single point with band energies, 2 runs (cell with vacuum): 3.1 min (54 atoms, 12 k-points, bands at 21 k-points) and 14 min (162 atoms, 6 k-points, bands at 9 k-points) on 16 vCPUs (Intel Xeon).", "r²SCAN+rVV10 single point with band energies, 2 runs (18 atoms, bands at 1 k-point): 9 s (20 k-points) and 36 s (60 k-points) on 4 vCPUs.", "HSE06 single point with band energies (18 atoms, 60 k-points, bands at 1 k-point): 31 s on 32 vCPUs (Intel Xeon).", "HSE06 single point (108 atoms, 2 k-points, cell with vacuum): 5.7 min on 16 vCPUs (Intel Xeon).", "Together these used 26 vCPU-hours.", "These runs were for 8 cuts of its faces together."]}}